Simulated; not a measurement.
{"what": "The passage of one Sr atom through monolayer 1H-WS₂ with a vacancy of one W and three of its S neighbours (cut from the upper face).", "series": ["Metals through monolayer 1H-WS₂ with a vacancy of one W and three of its S neighbours (cut from the upper face) (the metal changes)", "Sr through openings in monolayer 1H-WS₂ (the opening changes)"], "method": "Plane-wave PAW DFT in our DFT code, with a smooth cutoff about 330 eV, Gaussian smearing of 0.01 eV, a dipole correction and a search for lower electronic states at each minimum and top. Structures, and every value that names no other method, are from r²SCAN+rVV10 on Γ alone, at its own lattice constant. The values of HSE06+rVV10, rev-vdW-DF2, RPBE are single points at those structures, and not their own minima or saddles. HSE06's rVV10 has our DFT code's own fitted damping. RPBE has no dispersion. Each value under energies includes the change that r²SCAN+rVV10 gave on a Γ-centred 3×3 k-mesh. The periodic cell is neutral, with one guest, and the sheet free-standing, with no substrate, metal film or field. Energies are static, with no zero-point or thermal terms, and with collinear spin and no spin–orbit coupling.", "search": "The learned potential PET-MAD-S 1.6 proposed the structures: it dropped the atom on up to ten spots of each face (or of one, where they're alike) and put it at 16 random places in the sheet, all within 2.4 Å of the defect's middle, and relaxed 13 ways through, of which 1 had its minima relaxed in DFT. The minima and tops given here were then relaxed in r²SCAN+rVV10, with every atom free and the cell fixed, the tops by a climbing elastic band. The atom was also dropped into the widest channel in r²SCAN+rVV10 itself. The path is the lowest over all those hops, which may be joined through copies by symmetry. Hops that looked far lower than the highest weren't climbed. No path was tried on which the atom stays behind in place of one of the sheet's, so a lower route may exist. The landings and the path were chosen on the coarser k-mesh. In choosing the deepest minimum, one more within 0.15 eV of the lowest was also compared on the finer one.", "lab_check": "The barriers are unchecked, as we found no measured one for a metal's passage through a known opening. Against related measurements, mostly on supported sheets or bulk crystals, r²SCAN+rVV10 missed two of our marks. Taking a top under the free atom's energy plus 0.3 eV as passable, it gave 4 of 5 reported outcomes (3 of them inferred with DFT's help), but not the only one that was blocked, Au at bilayer silica. For K on graphene it gave a binding 46% (0.46 eV) stronger, and a height just over 7% lower, than those on graphite, against marks of 25% and 7%. It met our marks on 6 bond lengths in graphene's holes (1.2% off on average; 4 are EXAFS fits of N-doped carbon powders) and on adatoms' sites and magnetism (5 of 6 right, but not Co's site).", "known_errors": "The search can miss a lower path or minimum. A second one, with other random starts and twice the effort, moved 5 of 58 random cases' barriers by over 0.1 eV: one down by 0.4 eV (53%), and four up by 8 to 14%. Another learned potential led DFT to a barrier over 0.1 eV lower in 2 of 27 (by 4 to 5%), and to such a deeper minimum in 1 of 28 (by 7% of its binding). Cells about twice as large moved 10 barriers by 0.05 eV on average (1.5% of their mean, but 45% of the smallest), and their binding energies by up to 7%, though the cases that depend most on the k-mesh weren't among them. In 4 cases VASP, on the same structures, differed by up to 0.02 eV in the barrier (at most 8%) and up to 0.13 eV in the binding energy (29% of that one).", "definitions": "A minimum counts if the guest has pulled none of the sheet's atoms from its place and lies within 3.2 Å of the defect's axis, or else only where no other was found. A landing is the lowest such one that an atom dropped from that side relaxed into, which can lie within the sheet, or at which the proposed paths stopped at over 2.1 Å from the middle on that side, if the way from there has the same top. A barrier is the path's top over that landing, so it leaves out the energy to get away again afterwards. The binding energy is the free atom's and the empty sheet's, less that of the deepest minimum that counts, which needn't lie on the path. A height is over the sheet's middle plane, as that lies about the atom. The solid metal is fcc Sr.", "empty_sheet": {"cell": "W26S51", "unstrained_lattice_constant_A": 3.17, "faces_are_alike": false, "widest_straight_channel_radius_to_the_nuclei_A": 1.7, "cell_moment_muB": {"r²SCAN+rVV10": 0.0, "HSE06+rVV10": 0.0, "rev-vdW-DF2": 0.0, "RPBE": 0.0}, "highest_filled_and_lowest_empty_level_from_the_upper_vacuum_eV": {"r²SCAN+rVV10": [-5.67, -4.69], "HSE06+rVV10": [-5.92, -4.55]}, "about": "This is the lowest form that was found from starts near the plain cut. One whose atoms have hopped to other sites could be lower.", "largest_move_as_the_opening_relaxed_A": 2.45, "rebuilt": "Its lowest form that was found, which is used here, has moved one S from a height of -1.6 to 0.8 Å."}, "free_atom_moment_muB": {"r²SCAN+rVV10": 0.0, "HSE06+rVV10": 0.0, "rev-vdW-DF2": 0.0, "RPBE": 0.0}, "outcome": "In r²SCAN+rVV10 the opening holds the atom 3.0 eV more tightly than the perfect sheet does, so getting away costs more than passing.", "energies": {"barrier_from_above_eV": {"r²SCAN+rVV10": 2.01, "HSE06+rVV10": 1.82, "rev-vdW-DF2": 1.91, "RPBE": 2.01}, "barrier_from_below_eV": {"r²SCAN+rVV10": 2.1, "HSE06+rVV10": 1.92, "rev-vdW-DF2": 1.98, "RPBE": 2.04}, "binding_energy_eV": {"r²SCAN+rVV10": 4.28, "HSE06+rVV10": 4.12, "rev-vdW-DF2": 3.71, "RPBE": 3.16}, "top_over_the_free_atom_eV": {"r²SCAN+rVV10": -2.18, "HSE06+rVV10": -2.19, "rev-vdW-DF2": -1.73, "RPBE": -1.11}, "deepest_minimum_over_the_solid_metal_eV": {"r²SCAN+rVV10": -2.3}, "top_over_the_solid_metal_eV": {"r²SCAN+rVV10": -0.2}, "deepest_minimum_over_an_adatom_on_the_perfect_sheet_eV": {"r²SCAN+rVV10": -3.02, "HSE06+rVV10": -3.07, "rev-vdW-DF2": -2.85, "RPBE": -2.93}, "top_over_an_adatom_on_the_perfect_sheet_eV": {"r²SCAN+rVV10": -0.93, "HSE06+rVV10": -1.15, "rev-vdW-DF2": -0.87, "RPBE": -0.88}}, "agreement": {"barrier_from_above": "The 4 functionals span 0.19 eV (9% of r²SCAN+rVV10's value), and agree on the sign.", "binding_energy": "The 4 functionals span 1.12 eV (26% of r²SCAN+rVV10's value), and agree on the sign.", "top_over_the_free_atom": "The 4 functionals span 1.08 eV (50% of r²SCAN+rVV10's value), and agree on the sign."}, "rates": {"about": "log₁₀ of the passages a second of an atom at the upper landing, by Arrhenius's law with an assumed, and not calculated, attempt frequency of 10¹³ per second. It leaves out getting away on the far side, and the atom's leaving by easier ways.", "at_100_C": {"r²SCAN+rVV10": -14.1, "HSE06+rVV10": -11.6, "rev-vdW-DF2": -12.8, "RPBE": -14.1, "spread_in_decades": 2.6}, "at_400_C": {"r²SCAN+rVV10": -2.0, "HSE06+rVV10": -0.6, "rev-vdW-DF2": -1.3, "RPBE": -2.0, "spread_in_decades": 1.4}}, "landing_from_above": {"height_A": 2.7, "nearest_neighbours_A": {"S": [3.04, 3.05, 3.11], "W": [3.28, 3.35]}, "guest_hirshfeld_moment_muB": 0.0, "guest_bader_charge_e": 1.55, "largest_move_of_a_sheet_atom_A": 0.57, "cell_moment_muB": {"r²SCAN+rVV10": 0.0, "HSE06+rVV10": 0.0, "rev-vdW-DF2": 0.0, "RPBE": 0.0}, "highest_filled_and_lowest_empty_level_from_the_upper_vacuum_eV": {"r²SCAN+rVV10": [-4.45, -3.92], "HSE06+rVV10": [-4.68, -3.81]}}, "landing_from_below": {"height_A": -2.91, "nearest_neighbours_A": {"S": [2.89, 2.97, 3.06], "W": [3.35, 3.44]}, "guest_hirshfeld_moment_muB": 0.0, "guest_bader_charge_e": 1.56, "largest_move_of_a_sheet_atom_A": 0.51, "cell_moment_muB": {"r²SCAN+rVV10": 0.0, "HSE06+rVV10": 0.0, "rev-vdW-DF2": 0.0, "RPBE": 0.0}, "highest_filled_and_lowest_empty_level_from_the_upper_vacuum_eV": {"r²SCAN+rVV10": [-5.34, -4.82], "HSE06+rVV10": [-5.58, -4.7]}}, "top_of_the_path": {"height_A": -0.55, "nearest_neighbours_A": {"S": [2.69, 2.69, 2.82], "W": [3.19, 3.19, 3.33, 3.33, 3.46, 3.46]}, "guest_hirshfeld_moment_muB": 0.0, "guest_bader_charge_e": 1.36, "largest_move_of_a_sheet_atom_A": 1.01, "cell_moment_muB": {"r²SCAN+rVV10": 0.0, "HSE06+rVV10": 0.0, "rev-vdW-DF2": 0.0, "RPBE": 0.0}, "highest_filled_and_lowest_empty_level_from_the_upper_vacuum_eV": {"r²SCAN+rVV10": [-5.63, -5.24], "HSE06+rVV10": [-5.89, -5.09]}, "energy_of_bending_the_sheet_alone_eV": 2.39}, "path": {"about": "From above to below, in r²SCAN+rVV10, without the finer mesh. Energies count from the landing from above, and the images' include the smearing's entropy.", "steps": [{"minimum_eV": 0.0, "height_A": 2.7, "nearest_neighbours_A": {"S": [3.04, 3.05, 3.11], "W": [3.28, 3.35]}}, {"hop": "climbed", "top_eV": 2.0, "images_height_A": [2.7, 2.27, 1.53, 1.3, 0.5, -0.55, -1.46, -2.55, -2.91], "images_eV": [0.0, 0.26, 0.28, 0.25, 1.26, 2.0, 1.37, 0.26, -0.09], "images_cell_moment_muB": [0.0, 0.0, 0.0, 0.0, 0.0, 0.0, 0.0, 0.0, 0.0]}, {"minimum_eV": -0.09, "height_A": -2.91, "nearest_neighbours_A": {"S": [2.89, 2.97, 3.06], "W": [3.35, 3.44]}}], "crosses_this_far_from_the_axis_A": 0.2}, "structures": {"about": "Cartesian positions in Å, from r²SCAN+rVV10, of the guest and of 24 of the sheet's atoms about its way.", "cell": [[14.265, 8.236, 0.0], [-14.265, 8.236, 0.0], [0.0, 0.0, 17.0]], "empty": ["W 3.17 0.02 -0.01", "S 4.71 -0.87 1.56", "S 4.72 -0.92 -1.58", "S -2.96 1.71 1.44", "S -3.17 1.83 -1.69", "S 1.16 -0.67 0.84", "W -1.57 2.78 -0.19", "S 0.06 1.61 -1.25", "S -1.55 4.51 1.47", "W 1.62 2.80 -0.10", "S 3.09 1.85 1.53", "S 3.17 1.78 -1.62", "S 1.56 4.56 1.51", "S 1.63 4.58 -1.64", "W -1.62 -2.80 -0.10", "S -0.05 -3.60 1.53", "S 0.05 -3.64 -1.62", "W 1.57 -2.75 -0.01", "S 3.10 -3.64 1.56", "S 3.16 -3.63 -1.58", "S -3.17 -3.63 1.51", "S -4.68 -0.91 1.47", "W -3.19 -0.04 -0.19", "S -1.36 -0.86 -1.25"], "landing_from_above": ["Sr 0.08 1.82 2.49", "W 3.14 -0.12 0.05", "S 4.72 -0.89 1.61", "S 4.70 -0.98 -1.55", "S -2.84 1.70 1.42", "S -3.16 1.80 -1.71", "S 1.21 -0.68 1.17", "W -1.49 2.78 -0.30", "S 0.06 1.82 -1.78", "S -1.50 4.50 1.41", "W 1.48 2.83 -0.29", "S 2.94 1.85 1.43", "S 3.14 1.66 -1.61", "S 1.51 4.54 1.42", "S 1.62 4.68 -1.72", "W -1.59 -2.77 -0.08", "S -0.06 -3.60 1.57", "S 0.07 -3.61 -1.58", "W 1.55 -2.72 0.04", "S 3.10 -3.64 1.59", "S 3.16 -3.59 -1.52", "S -3.17 -3.63 1.52", "S -4.66 -0.92 1.48", "W -3.13 -0.07 -0.18", "S -1.24 -0.81 -1.16"], "landing_from_below": ["Sr 1.17 -0.82 -2.62", "W 3.14 -0.04 0.09", "S 4.75 -0.88 1.61", "S 4.70 -0.96 -1.52", "S -3.00 1.68 1.42", "S -3.18 1.84 -1.71", "S 1.27 -0.76 1.30", "W -1.58 2.75 -0.16", "S 0.06 1.50 -1.13", "S -1.55 4.50 1.48", "W 1.61 2.77 -0.06", "S 3.09 1.85 1.58", "S 3.12 1.68 -1.58", "S 1.55 4.57 1.53", "S 1.61 4.55 -1.62", "W -1.71 -2.69 -0.21", "S -0.14 -3.50 1.46", "S 0.13 -3.50 -1.57", "W 1.70 -2.66 0.12", "S 3.18 -3.68 1.63", "S 3.20 -3.58 -1.53", "S -3.18 -3.57 1.45", "S -4.67 -0.94 1.43", "W -3.18 -0.05 -0.23", "S -1.57 -0.94 -1.71"], "top_of_the_path": ["Sr 0.18 -0.10 -0.57", "W 3.25 -0.12 0.25", "S 4.86 -0.93 1.76", "S 4.73 -1.00 -1.41", "S -2.72 1.57 1.19", "S -3.16 1.82 -1.82", "S 1.61 -0.93 1.71", "W -1.48 2.93 -0.41", "S 0.04 2.19 -1.98", "S -1.50 4.51 1.37", "W 1.51 2.93 -0.24", "S 2.96 1.90 1.52", "S 3.09 1.61 -1.51", "S 1.49 4.59 1.45", "S 1.65 4.73 -1.73", "W -1.78 -2.77 -0.24", "S -0.17 -3.51 1.52", "S 0.16 -3.48 -1.51", "W 1.74 -2.76 0.25", "S 3.23 -3.74 1.76", "S 3.23 -3.60 -1.41", "S -3.23 -3.59 1.45", "S -4.66 -0.96 1.37", "W -3.28 -0.18 -0.41", "S -1.88 -1.13 -1.98"]}, "run_times": ["relaxation with r²SCAN+rVV10 in our DFT code (3 atoms): 5 s on 8 vCPUs (AMD EPYC).", "starting structures, relaxed by the learned potential PET-MAD-S 1.6 (77 atoms): 60 s on 4 vCPUs (AMD EPYC).", "r²SCAN+rVV10 relaxations in our DFT code, with searches for lower electronic states, 29 runs (77 to 78 atoms): 67 to 327 s each on 16 vCPUs (AMD EPYC, AMD EPYC 9755, Intel Xeon).", "a search for resting places and paths, by the learned potential PET-MAD-S 1.6 (78 atoms): 1,690 s on 8 vCPUs (AMD EPYC).", "r²SCAN+rVV10 climbing elastic band in our DFT code, with a search for lower electronic states at its top, 2 runs (78 atoms): 575 to 2,020 s each on 16 vCPUs (AMD EPYC 9755, Intel Xeon).", "single points in our DFT code, with searches for lower electronic states, by r²SCAN+rVV10, rev-vdW-DF2, RPBE, 6 runs (1 to 78 atoms): 48 to 1,288 s each on 16 vCPUs (AMD EPYC, Intel Xeon, Intel Xeon 6975P-C).", "HSE06+rVV10 single point in our DFT code, started from r²SCAN+rVV10's, with searches for lower electronic states, 3 runs (78 atoms): 32 to 39 s each on one H100.", "single points in our DFT code, with searches for lower electronic states, by r²SCAN+rVV10 (77 atoms): 476 s on 16 vCPUs (AMD EPYC 9755).", "HSE06+rVV10 single point in our DFT code, started from r²SCAN+rVV10's, with searches for lower electronic states, 2 runs (1 to 77 atoms): 14 to 36 s each on one H200.", "r²SCAN+rVV10 relaxation of the solid metal in our DFT code (1 atoms): 120 s on 8 vCPUs (AMD EPYC)."]}